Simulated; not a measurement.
{"formula": "HoErY2N4", "space_group": "P2/m", "property": "refractive index and optical absorption", "method": {"name": "r²SCAN by independent particles, moved to HSE06's gap, without excitons, local fields, phonons or spin–orbit coupling", "program": "our DFT code", "known_error": "We have no test with 4f electrons held in the core, and in our tests on 54 other crystals with direct gaps over 1.2 eV, it missed the refractive index measured below the gap by 3% on average."}, "notes": ["The 4f electrons of Ho and Er are held in the core, so every transition from or to them is missing, and the real crystal can absorb light below these onsets.", "The onsets share the error of HSE06's gap. In our tests on six semiconductors with 4f electrons in the core, HSE06's gap was narrower than the measured one, mostly an edge of absorption, by 0.35 eV on average and by up to 0.6.", "The remaining notes are on the crystal's structure and ground state.", "Ho and Er are calculated as trivalent, with their 4f electrons held in the core, so those moments and levels are left out. Their PAW files are pslibrary's, regenerated with an added f projector that was set by agreement with VASP."], "structure": {"cell": {"a": 5.959, "b": 3.44, "c": 5.96, "beta": 109.47}, "sites": [["Ho", "1a", 0, 0, 0], ["Er", "1e", 0.5, 0.5, 0], ["Y", "1f", 0, 0.5, 0.5], ["Y", "1g", 0.5, 0, 0.5], ["N", "2m", 0.2516, 0, 0.7529], ["N", "2n", 0.2498, 0.5, 0.2476]], "relaxed_in": "r²SCAN", "starting_structure": "a calculated one from the Alexandria database"}, "values": {"refractive_index_at_long_wavelengths": 2.95, "electronic_permittivity": 8.71, "refractive_index_at_589_nm": 3.0, "birefringence_at_long_wavelengths": 0.0, "birefringence_at_589_nm": 0.002, "abbe_number": null, "onset_of_direct_absorption_at_1_per_μm_eV": 1.39, "onset_above_band_gap_eV": 0.38, "onset_of_direct_absorption_at_10_per_μm_eV": 1.54, "direct_absorption_at_589_nm_per_μm": 19, "efficiency_of_an_ideal_solar_cell_0.5_μm_thick_by_direct_absorption_percent": 21.9}, "ground_state": {"method": "r²SCAN", "program": "our DFT code", "energy_above_hull_meV_per_atom": 3, "magnetic_order_without_4f_moments": "none"}, "notes_on_the_results": {"notes": ["Every transition is moved up by 0.50 eV, which makes the least direct gap 1.01 eV, as in HSE06. That is also its band gap.", "The transition across r²SCAN's least direct gap, at Γ, is forbidden or nearly so: its Kane energy 2|p|²/m is under 0.01 eV. The first transition at that point whose mean Kane energy is 1 eV or more lies 0.42 eV higher.", "Direct absorption that is under 1 per μm, but can still matter in a thick piece, begins at the least direct gap of 1.01 eV.", "Up to 8 eV, the mean ε₂, smoothed by 0.1 eV, has a peak of 5.5 at 1.9 eV.", "Light of 589 nm lies above the direct gap, so the index there is the real part of a complex one, which we haven't tested and which can change fast with the wavelength. The mean index doesn't rise from 656 nm to 486, where it is 3.16 and 2.78, so it has no Abbe number.", "Sunlight (AM1.5G) offers 47.7 mA/cm² above the band gap of 1.01 eV, of which a film 500 nm thick on a mirror, with no reflection at its front, absorbs 33.6. With only the radiative loss of a perfect absorber with that gap, a film's efficiency would be 21.9%.", "The remaining notes are on the crystal's structure and ground state.", "At its size, the gap in r²SCAN is typically 20 to 40% too narrow, by our tests, and can be under half the real one."]}, "run_times": {"this_property": ["Our DFT code, HSE06 single point with band energies (8 atoms, 128 k-points, bands at 2 k-points): 42 s on 16 vCPUs (AMD EPYC).", "Our DFT code, r²SCAN single point with independent-particle optics (8 atoms, 250 k-points, 78 bands, k·p interpolation between the k-points): 74 s on 4 vCPUs (Intel Xeon).", "Our DFT code, r²SCAN single point with independent-particle optics (8 atoms, 250 k-points, 1 k-point for the optics, 32 empty bands): 36 s on 4 vCPUs (Intel Xeon).", "Together these used 19 vCPU-minutes."]}}